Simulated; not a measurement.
{"formula": "Y2NiZn7", "space_group": "P-4m2", "property": "relaxed structure and formation energy", "method": {"name": "r²SCAN", "program": "dft", "known_error": "On alloys and other crystals with few anions or none in our tests, it missed measured formation enthalpies by 0.05 eV per atom and volumes by 1.5% on average. Its competing phases and elements may have used any of our builds. Put on one zero, their energies agreed within 0.13 meV per atom in nine of ten, but about one magnetic run in fifty ended in another state."}, "notes": ["A learned potential took the relaxation's first steps, and DFT finished it. No distortion of lower symmetry was looked for, except any that an order of spins or orbitals brings, so the crystal may be unstable against one.", "The hull is built from a list of measured and predicted phases of these elements, in the same method. Most of those were relaxed by a learned potential and then loosely by DFT, which in a few left the potential's cell as it was.", "In our tests the cohesive energies of 22 transition metals missed by 0.4 eV per atom on average, and a compound carries its elements' errors in proportion.", "The states at the Fermi level are averaged over about 0.1 eV.", "A label such as Zn1 counts that element's sites, in the structure's order.", "The formation energy is relative to hcp Y (ferromagnetic in r²SCAN, unlike the real metal; the moments lower that metal by about 40 meV per Y atom), ferromagnetic fcc Ni and hcp Zn.", "Our list of phases has no other structure of this formula, so none was compared."], "structure": {"cell": {"a": 4.047, "c": 10.498}, "sites": [["Y", "2g", 0, 0.5, 0.2429], ["Ni", "1a", 0, 0, 0], ["Zn", "1b", 0.5, 0.5, 0], ["Zn", "1c", 0.5, 0.5, 0.5], ["Zn", "1d", 0, 0, 0.5], ["Zn", "2g", 0, 0.5, 0.6392], ["Zn", "2g", 0, 0.5, 0.8705]], "relaxed_in": "r²SCAN", "before_relaxation": {"source": "a calculated one from the Alexandria database", "space_group": "P-4m2", "cell": {"a": 4.037, "c": 10.921}, "sites": [["Y", "2g", 0, 0.5, 0.2407], ["Ni", "1a", 0, 0, 0], ["Zn", "1b", 0.5, 0.5, 0], ["Zn", "1c", 0.5, 0.5, 0.5], ["Zn", "1d", 0, 0, 0.5], ["Zn", "2g", 0, 0.5, 0.6442], ["Zn", "2g", 0, 0.5, 0.8687]]}}, "values": {"formation_energy_eV_per_atom": -0.328, "energy_above_hull_meV_per_atom": 65, "cohesive_energy_eV_per_atom": 2.65, "band_gap_eV": 0.0, "states_at_fermi_level_per_eV_per_atom": 0.56, "unenhanced_sommerfeld_coefficient_mJ_per_K2_per_mol_of_atoms": 1.31, "density_g_per_cm3": 6.7, "volume_Å3_per_atom": 17.2, "magnetic_order": "none", "dimensions_of_bonding": 3, "is_polar": false, "nearest_neighbours_Å": {"Zn–Zn": 2.43, "Ni–Zn": 2.44, "Y–Zn": 3.1}, "neighbours": {"Y": "14 Zn at 3.10 to 3.37 Å and 2 Ni at 3.26 Å", "Ni": "8 Zn (4 at 2.44 and 4 at 2.86 Å) and 4 Y at 3.26 Å [distorted cuboctahedron]", "Zn1": "4 Zn at 2.44 Å, 4 Ni at 2.86 Å and 4 Y at 3.26 Å [distorted cuboctahedron]", "Zn2 and Zn3": "8 Zn (4 at 2.50 and 4 at 2.86 Å) and 4 Y at 3.37 Å [distorted cuboctahedron]", "Zn4": "5 Zn (1 at 2.43 and 4 at 2.50 Å) and 4 Y at 3.12 Å", "Zn5": "3 Zn (1 at 2.43 and 2 at 2.44 Å), 2 Ni at 2.44 Å and 4 Y at 3.10 Å"}, "lowest_mixture_of_other_formulas": [{"formula": "Y2Ni3Zn14", "space_group": "R-3m", "share_of_atoms": 0.559, "formation_energy_eV_per_atom": -0.35, "structure_is_from": "our own calculations"}, {"formula": "YZn2", "space_group": "Imma", "share_of_atoms": 0.406, "formation_energy_eV_per_atom": -0.453, "structure_is_by_analogy": true}, {"formula": "YNi2Zn3", "space_group": "P6/mmm", "share_of_atoms": 0.035, "formation_energy_eV_per_atom": -0.407, "structure_is_by_analogy": true}], "energy_above_that_mixture_meV_per_atom": 65}, "notes_on_the_results": {"notes": ["No lower state came from starting with parallel or opposed spins."]}, "run_times": {"relaxation_and_ground_state": ["The learned potential PET-OMat, first guess at the structure, which DFT may not use (10 atoms): 7 s on 4 vCPUs (AMD EPYC).", "r²SCAN single point, 10 runs: from 9 s (10 atoms, 200 k-points, light settings) to 48 s (20 atoms, 98 k-points, spin-polarised, light settings) on 4 vCPUs (AMD EPYC), summing to 3.8 min.", "r²SCAN single point (20 atoms, 128 k-points, spin-polarised, light settings): 23 s on 16 vCPUs (AMD EPYC).", "r²SCAN relaxation, 2 runs (10 atoms, 5 steps): 11 s (256 k-points) and 16 s (486 k-points) on 16 vCPUs (AMD EPYC).", "r²SCAN single point with band energies (10 atoms, 256 k-points, bands at 126 k-points): 12 s on 16 vCPUs (AMD EPYC).", "Together these used 32 vCPU-minutes."]}}